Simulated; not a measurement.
{"property": "core-level binding energies and their shifts (XPS)", "surface": "bare C54-TiSi₂(001)", "species": "MoOCl4 (tetrachlorooxomolybdenum), after a reaction on the surface. It is split into Cl2Mo (bonded to the surface's Si and Ti), O (bonded to the surface's Si and Ti) and 2 × Cl (bonded to the surface's Ti). Within the adsorbate 1 Mo–O and 2 Mo–Cl bonds opened.", "structure_from": "r²SCAN+rVV10 in our DFT code relaxed it, after a search with a learned potential. That search was for the whole adsorbate and met this product on the way, so other products may lie lower, and the barrier to it wasn't calculated. In that functional it lies at -7.63 eV from the clean slab and the free adsorbate.", "series": ["Core levels of the products of the adsorption of compounds of Mo on bare C54-TiSi₂(001), changing the ligands", "Core levels of the products of the adsorption of MoOCl4 on bare silicides and aluminides, changing the compound"], "slab": "The slab was cut from the bulk crystal, with 4 atomic layers. The lowest 2 are held at the bulk's places. Here its cell has 32 Ti, 64 Si, Mo, O and 4 Cl in all, on 1.57 nm², which makes 0.64 of the added species per nm². This four-layer slab takes a slight (2×1) distortion, which is calculated and not a measured one. The clean face is metastable, as a rearranged form of a slab of 96 atoms lies about 1.1 eV lower in r²SCAN+rVV10.", "definition": "A binding energy is the energy that takes one electron out of that atom's core shell, with the other electrons relaxed and the nuclei held, as in the main line of an X-ray photoelectron spectrum (XPS). It counts from the Fermi level. For a shift from a gas, the clean face's work function is added. A shift is this line less the other, so that a positive one is a higher binding energy. Its initial-state part is the change in the depth of the shell's Kohn–Sham level without a hole, and its final-state part is the rest, which is negative where the hole is better screened. Satellites, multiplets and vibrations are left out.", "method": "Plane-wave PAW DFT in VASP 6.6.1, in r²SCAN, RPBE and PBEsol, all on that one structure, with a cutoff of 450 eV, real-space projectors, Gaussian smearing of 0.15 eV, a Γ-centred 3×3 mesh, and the Coulomb kernel cut off across the vacuum. The PAW files are Ti_sv, Si_GW, Mo_sv, O and Cl_GW. Each energy is the difference of two self-consistent total energies, with and without the hole (ΔSCF). The hole is spherical and has no spin, and the rest of the core is frozen. The runs have no spin. The electron goes to the Fermi level. Our own classical correction, for a charge and its mirror image with the calculated dipole, takes out the repulsion of the hole's periodic images. Charges are Bader's, from critic2, and count the hole's own. They're only a rough guide to a shift, since a hole makes its atom's basin swell, and the border between two atoms of one element moves easily. So a species' gain of Bader electrons overstates what the hole draws from the slab, most of all where its atom is bonded to the surface. A bond here is a distance within about 0.4 Å of the sum of two covalent radii.", "scale": "The calculation gives only differences, so each functional is made to match one measured line of each element, which no shift depends on: Mo 3d5/2 at 227.9 eV from the Fermi level in molybdenum (as given by the X-Ray Data Booklet); Cl 2p3/2 at 207.39 eV in HCl gas (as given by Beach, 1985); O 1s at 539.9 eV in H2O gas (as given by Ozaki et al., 2016); Ti 2p3/2 at 453.8 eV from the Fermi level in titanium (as given by the X-Ray Data Booklet); Si 2p3/2 at 107.1 eV in SiH4 gas (our estimate from the 107.3 eV that Ozaki et al., 2016 give for Si 2p, which we take for the doublet's centre).", "known_errors": "Our lab check was on faces of metals, clean and with atoms or small molecules. r²SCAN missed 19 measured shifts of the substrate's own top atoms by 0.07 eV on average, or 20% of their mean size (RPBE by 0.06 eV and PBEsol by 0.06 eV), and by 0.1 at most, and had the right sign in 15 of the 15 of 0.2 eV or more. It missed 34 binding energies by 0.20 eV on average, or 0.05% (RPBE by 0.26 eV and PBEsol by 0.27 eV), and by 0.7 at most. In a change of those from one species or surface to another it missed by 0.29 eV, or 23% of the changes' mean size. That met our own marks. It had no case like this one, with such a species on this sort of substrate, so these values' errors may be larger. A transition metal's own line in a compound is less sure: r²SCAN missed 6 measured shifts of Ti, Cr, Fe and Co between gases by 0.45 eV on average, or 18% (HSE06 by 0.30 eV). The scale of Mo and Ti is set in a metallic crystal, and carries over to other materials less well. On such scales r²SCAN's binding energies of gases were off from measurements by -0.1 to +0.1 eV for Sn, -1.2 to -0.3 eV for Ti, -1.1 to -0.3 eV for Cr, +0.3 to +0.4 eV for Fe and +0.2 to +0.9 eV for Co (at most 0.3%), and no other element was tested. A distance between such a line and another element's has that error too, and shifts between like compounds should be surer. On the molecules by which we chose the PAW files, r²SCAN's shifts differed on average from those of all-electron PySCF, whose whole core relaxes, by 0.17 eV for Mo (3%; 4 molecules; 0.04 eV in the final-state part alone), 0.09 eV for Cl (3%; 7 molecules; 0.03 eV in the final-state part alone), 0.03 eV for O (2%; 8 molecules; 0.05 eV in the final-state part alone), 0.09 eV for Ti (3%; 3 molecules; 0.10 eV in the final-state part alone) and 0.18 eV for Si (7%; 6 molecules; 0.11 eV in the final-state part alone). In tests on Al, Cu or Ru, a line moved by 0.02 eV on average and 0.07 at most with the holes twice as far apart, at the same coverage (6 holes, in PBEsol); by 0.01 eV on average and 0.02 at most with a finer k-mesh (6 holes, in PBEsol); by 0.04 eV on average and 0.14 at most with a cutoff of 600 eV and exact projectors (6 holes, in r²SCAN). At the top of a tall species the holes' distance moved one by 0.11 eV. No thicker slab of a metal was tested. No shift of a surface species from a free molecule was checked against measurements, and such a one also has the error of the face's vacuum level. The lines are for this coverage, and include the field of the species in the other cells. In three PBEsol tests outside metals, a quarter of the coverage moved a line by 0.14 to 0.37 eV, or 14 to 27% of the species' change to the vacuum level. A line also depends on its structure: bonds 0.02 Å shorter moved one molecule's Hf 4f by 0.22 eV.", "not_calculated": "The lines of 2 further sorts of atom in or beside the species.", "substrate": {"about": "Its own lines are of a hole in a supercell of 108 atoms of the bulk crystal, at the slab's calculated lattice. The scales' crystals have lattices of their own, so even a pure metal's line can differ a little from the one that sets its scale.", "binding_energy_eV": {"Ti 2p3/2": {"r²SCAN": 453.35, "RPBE": 453.39, "PBEsol": 453.36}, "Si 2p3/2": {"r²SCAN": 98.97, "RPBE": 99.08, "PBEsol": 99.16}}, "clean_face's_work_function_eV": {"r²SCAN": 3.76, "RPBE": 3.66, "PBEsol": 3.84}, "work_function_with_the_species_in_r²SCAN_eV": 4.67}, "lines": [{"line": "Mo 3d5/2", "atom": "Mo1", "which_is": "Mo in Cl2MoO, bonded to O and 2 Cl, and to 2 Si and 2 Ti of the surface", "atoms_like_it_with_itself": 1, "bond_lengths_ang": {"O": [2.17], "Cl": [2.41, 2.44], "surface Si": [2.34, 2.41], "surface Ti": [2.74, 3.05]}, "height_over_the_clean_face's_outermost_heavy_atom_ang": 1.7, "binding_energy_eV": {"r²SCAN": 227.66, "RPBE": 227.62, "PBEsol": 227.62}, "shifts": [{"from": "free MoOCl4's Mo bonded to O and 4 Cl", "eV": {"r²SCAN": -8.65, "RPBE": -8.27, "PBEsol": -8.07}, "initial-state_part_in_r²SCAN_eV": -5.28, "final-state_part_in_r²SCAN_eV": -3.37}], "in_r²SCAN": {"bader_charge_without_and_with_the_hole_e": [0.6, 0.23], "species'_gain_of_bader_electrons_with_the_hole": 1.27, "correction_for_the_hole's_images_already_included_eV": 0.0}}, {"line": "Cl 2p3/2", "atom": "Cl2", "which_is": "Cl, bonded to Ti of the surface", "atoms_like_it_with_itself": 2, "bond_lengths_ang": {"surface Ti": [2.26]}, "height_over_the_clean_face's_outermost_heavy_atom_ang": 2.4, "binding_energy_eV": {"r²SCAN": 197.92, "RPBE": 197.95, "PBEsol": 198.0}, "shifts": [{"from": "free MoOCl4's Cl bonded to Mo", "eV": {"r²SCAN": -4.11, "RPBE": -4.08, "PBEsol": -3.97}, "initial-state_part_in_r²SCAN_eV": -2.07, "final-state_part_in_r²SCAN_eV": -2.04}], "in_r²SCAN": {"bader_charge_without_and_with_the_hole_e": [-0.62, -0.01], "species'_gain_of_bader_electrons_with_the_hole": 0.49, "correction_for_the_hole's_images_already_included_eV": -0.02}}, {"line": "O 1s", "atom": "O3", "which_is": "O in Cl2MoO, bonded to Mo, and to Si and Ti of the surface", "atoms_like_it_with_itself": 1, "bond_lengths_ang": {"Mo": [2.17], "surface Si": [1.71], "surface Ti": [2.03]}, "height_over_the_clean_face's_outermost_heavy_atom_ang": 1.3, "binding_energy_eV": {"r²SCAN": 530.19, "RPBE": 530.23, "PBEsol": 530.45}, "shifts": [{"from": "free MoOCl4's O bonded to Mo", "eV": {"r²SCAN": -5.17, "RPBE": -5.03, "PBEsol": -4.82}, "initial-state_part_in_r²SCAN_eV": -3.13, "final-state_part_in_r²SCAN_eV": -2.04}], "in_r²SCAN": {"bader_charge_without_and_with_the_hole_e": [-1.4, -0.91], "species'_gain_of_bader_electrons_with_the_hole": 0.65, "correction_for_the_hole's_images_already_included_eV": 0.0}}, {"line": "Cl 2p3/2", "atom": "Cl4", "which_is": "Cl in Cl2MoO, bonded to Mo, and to Ti of the surface", "atoms_like_it_with_itself": 1, "bond_lengths_ang": {"Mo": [2.44], "surface Ti": [2.58]}, "height_over_the_clean_face's_outermost_heavy_atom_ang": 2.5, "binding_energy_eV": {"r²SCAN": 198.3, "RPBE": 198.34, "PBEsol": 198.4}, "shifts": [{"from": "free MoOCl4's Cl bonded to Mo", "eV": {"r²SCAN": -3.73, "RPBE": -3.68, "PBEsol": -3.56}, "initial-state_part_in_r²SCAN_eV": -1.57, "final-state_part_in_r²SCAN_eV": -2.16}], "in_r²SCAN": {"bader_charge_without_and_with_the_hole_e": [-0.6, -0.04], "species'_gain_of_bader_electrons_with_the_hole": 0.67, "correction_for_the_hole's_images_already_included_eV": -0.01}}, {"line": "Cl 2p3/2", "atom": "Cl5", "which_is": "Cl in Cl2MoO, bonded to Mo, and to Ti of the surface", "atoms_like_it_with_itself": 1, "bond_lengths_ang": {"Mo": [2.41], "surface Ti": [2.46]}, "height_over_the_clean_face's_outermost_heavy_atom_ang": 2.5, "binding_energy_eV": {"r²SCAN": 198.98, "RPBE": 198.99, "PBEsol": 199.03}, "shifts": [{"from": "free MoOCl4's Cl bonded to Mo", "eV": {"r²SCAN": -3.05, "RPBE": -3.04, "PBEsol": -2.94}, "initial-state_part_in_r²SCAN_eV": -0.99, "final-state_part_in_r²SCAN_eV": -2.06}], "in_r²SCAN": {"bader_charge_without_and_with_the_hole_e": [-0.64, -0.07], "species'_gain_of_bader_electrons_with_the_hole": 0.66, "correction_for_the_hole's_images_already_included_eV": -0.01}}, {"line": "Ti 2p3/2", "atom": "Ti6", "which_is": "surface Ti bonded to 6 Si, and to O, Cl and Mo of the species", "atoms_like_it_with_itself": 1, "bond_lengths_ang": {"Si": [2.61, 2.61, 2.64, 2.76, 2.85, 2.88], "species O": [2.03], "species Cl": [2.58], "species Mo": [2.74]}, "height_over_the_clean_face's_outermost_heavy_atom_ang": 0.1, "binding_energy_eV": {"r²SCAN": 454.12, "RPBE": 454.11, "PBEsol": 454.08}, "shifts": [{"from": "the substrate's own line", "eV": {"r²SCAN": 0.77, "RPBE": 0.71, "PBEsol": 0.72}, "initial-state_part_in_r²SCAN_eV": 1.05, "final-state_part_in_r²SCAN_eV": -0.28}], "in_r²SCAN": {"bader_charge_without_and_with_the_hole_e": [1.44, 1.04], "correction_for_the_hole's_images_already_included_eV": 0.0}}, {"line": "Si 2p3/2", "atom": "Si7", "which_is": "surface Si bonded to 3 Ti, and to O of the species", "atoms_like_it_with_itself": 1, "bond_lengths_ang": {"Ti": [2.65, 2.71, 3.0], "species O": [1.71]}, "height_over_the_clean_face's_outermost_heavy_atom_ang": 0.1, "binding_energy_eV": {"r²SCAN": 99.87, "RPBE": 99.92, "PBEsol": 100.01}, "shifts": [{"from": "the substrate's own line", "eV": {"r²SCAN": 0.9, "RPBE": 0.84, "PBEsol": 0.85}, "initial-state_part_in_r²SCAN_eV": 0.85, "final-state_part_in_r²SCAN_eV": 0.05}], "in_r²SCAN": {"bader_charge_without_and_with_the_hole_e": [0.43, -0.02], "correction_for_the_hole's_images_already_included_eV": 0.0}}, {"line": "Ti 2p3/2", "atom": "Ti8", "which_is": "surface Ti bonded to 8 Si, and to Cl and Mo of the species", "atoms_like_it_with_itself": 1, "bond_lengths_ang": {"Si": "2.61 to 2.90", "species Cl": [2.46], "species Mo": [3.05]}, "height_over_the_clean_face's_outermost_heavy_atom_ang": 0.1, "binding_energy_eV": {"r²SCAN": 454.05, "RPBE": 454.03, "PBEsol": 454.0}, "shifts": [{"from": "the substrate's own line", "eV": {"r²SCAN": 0.7, "RPBE": 0.63, "PBEsol": 0.63}, "initial-state_part_in_r²SCAN_eV": 0.99, "final-state_part_in_r²SCAN_eV": -0.29}], "in_r²SCAN": {"bader_charge_without_and_with_the_hole_e": [1.35, 0.95], "correction_for_the_hole's_images_already_included_eV": 0.0}}, {"line": "Ti 2p3/2", "atom": "Ti9", "which_is": "surface Ti bonded to 8 Si, and to Cl of the species", "atoms_like_it_with_itself": 2, "bond_lengths_ang": {"Si": "2.58 to 2.92", "species Cl": [2.26]}, "height_over_the_clean_face's_outermost_heavy_atom_ang": 0.1, "binding_energy_eV": {"r²SCAN": 454.24, "RPBE": 454.21, "PBEsol": 454.18}, "shifts": [{"from": "the substrate's own line", "eV": {"r²SCAN": 0.89, "RPBE": 0.82, "PBEsol": 0.82}, "initial-state_part_in_r²SCAN_eV": 1.12, "final-state_part_in_r²SCAN_eV": -0.23}], "in_r²SCAN": {"bader_charge_without_and_with_the_hole_e": [1.39, 0.99], "correction_for_the_hole's_images_already_included_eV": 0.0}}], "agreement_of_the_functionals": {"shifts_whose_sign_they_agree_on": 9, "shifts_whose_sign_they_disagree_on": 0, "their_mean_span": "0.18 eV, or 6% of the shifts' mean size"}, "clean_face's_top_atoms'_binding_energies_in_r²SCAN_eV": ["Si bonded to 2 Si and 4 Ti, 0.1 Å deep: 99.04", "Ti bonded to 8 Si, 0.1 Å deep: 453.74", "Ti bonded to 10 Si, 2.2 Å deep: 453.35", "Ti bonded to 10 Si, 2.1 Å deep: 453.68", "Si bonded to 2 Si and 5 Ti, 2.2 Å deep: 99.11"], "structure": {"about": "In Å, with z along the outward normal. The atoms with lines are numbered, and the rest of the species and the slab's nearest atoms follow.", "cell_ang": [[12.547, 0.0, 0.0], [-1.763, 12.492, 0.0], [0.0, 0.0, 19.0]], "atoms": ["Mo1 0.00 0.00 0.00", "Cl2 2.61 3.63 0.66", "O3 0.57 -2.05 -0.40", "Cl4 2.31 -0.28 0.75", "Cl5 -1.45 1.75 0.80", "Ti6 1.87 -1.12 -1.65", "Si7 0.13 -3.17 -1.62", "Ti8 -1.74 1.91 -1.63", "Ti9 2.69 3.59 -1.60", "Cl -2.94 -2.71 0.66", "Ti -2.84 -2.74 -1.60", "Si -1.21 -0.64 -1.90", "Si 1.02 1.38 -1.69", "Si 3.54 1.18 -1.85", "Si 1.32 0.16 -3.86", "Si 2.26 -2.49 -3.84", "Si -1.32 0.69 -3.90", "Si 2.66 -3.89 -1.75", "Si 2.21 4.86 -3.86", "Ti -0.47 -1.96 -3.89", "Si 0.39 -4.50 -3.90", "Si -2.25 3.25 -3.87", "Si 3.14 2.30 -3.92", "Si -2.62 4.44 -1.78", "Ti 0.84 -5.78 -1.78", "Si -3.70 -0.03 -1.74", "Si 4.52 -1.87 -1.83", "Si 4.41 5.73 -1.83", "Si -4.46 2.42 -1.76", "Si 1.78 6.22 -1.76", "Si -1.84 -5.16 -1.79", "Si -0.06 4.26 -1.83", "Si 5.52 2.93 -1.82", "Ti 4.03 -0.37 -3.86"]}, "run_times": ["the ground state of a slab in VASP, in PBEsol and then RPBE and then r²SCAN (102 atoms): 3,134 s on 16 vCPUs (AMD EPYC).", "a core hole of a slab in VASP, in PBEsol and then RPBE and then r²SCAN, 9 runs (102 atoms): 1,989 to 4,728 s each on 16 vCPUs (AMD EPYC, Intel Xeon)."]}